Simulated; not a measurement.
{"formula": "BiI", "space_group": "C2/m", "property": "infrared spectrum", "method": {"name": "r²SCAN+rVV10, from the harmonic vibrations at Γ and the Born charges, with the response to a field in r²SCAN", "program": "dft", "known_error": "In our tests of r²SCAN on 200 measured infrared and Raman lines of 41 crystals, half of the frequencies were within 1.6% and nine in ten within 7%, soft ones worst, but no intensity was compared with a measurement."}, "notes": ["By symmetry, the optical modes are 8Ag + 4Bg, seen in Raman spectra alone; and 3Au + 6Bu, seen in infrared spectra alone.", "Only a few kinds of bond are examined in naming a mode's motion, so it may also stretch others.", "The lines are at their harmonic, transverse frequencies. Stability away from Γ wasn't calculated. Intensities are areas, averaged over directions and for a mole of the formula as it's written. A relative one has the largest as 100, and is null where symmetry forbids the line. Brackets give the direction of the field that is absorbed. Only the main shares of the kinetic energy are given.", "The remaining notes are on the crystal's structure and ground state.", "Without spin–orbit coupling, the gap in r²SCAN+rVV10 of a compound of Pb, Bi or Po can be far wider than the real one, as it is in PbTe and Bi₂Te₃.", "With spin–orbit coupling a gap in r²SCAN+rVV10 is usually too narrow, so it needn't be nearer the real one than the gap without."], "caution": "Some of these results are doubtful; see the notes after them.", "values": {"infrared_active_lines": 9, "strongest_line_cm-1": 66, "its_intensity_km_per_mol": 138, "total_intensity_km_per_mol": 191, "highest_polar_longitudinal_frequency_cm-1": 136, "lines": [{"frequency_cm-1": 22, "symmetry": "Ag", "relative_intensity": null, "raman_active": true, "kinetic_energy": "I 53%, Bi 47%"}, {"frequency_cm-1": 23, "symmetry": "Bg", "relative_intensity": null, "raman_active": true, "kinetic_energy": "I 56%, Bi 44%"}, {"frequency_cm-1": 32, "symmetry": "Bu (⊥ b)", "relative_intensity": 0, "raman_active": false, "kinetic_energy": "I 59%, Bi 41%"}, {"frequency_cm-1": 37, "symmetry": "Au (∥ b)", "relative_intensity": 1, "raman_active": false, "kinetic_energy": "Bi 80%, I 20%"}, {"frequency_cm-1": 41, "symmetry": "Ag", "relative_intensity": null, "raman_active": true, "kinetic_energy": "I 92%"}, {"frequency_cm-1": 43, "symmetry": "Bu (⊥ b)", "relative_intensity": 1, "raman_active": false, "kinetic_energy": "Bi 52%, I 48%"}, {"frequency_cm-1": 54, "symmetry": "Ag", "relative_intensity": null, "raman_active": true, "kinetic_energy": "Bi 85%"}, {"frequency_cm-1": 57, "symmetry": "Ag", "relative_intensity": null, "raman_active": true, "kinetic_energy": "I 91%"}, {"frequency_cm-1": 61, "symmetry": "Bu (⊥ b)", "relative_intensity": 7, "raman_active": false, "kinetic_energy": "I 74%, Bi 26%"}, {"frequency_cm-1": 66, "symmetry": "Au (∥ b)", "relative_intensity": 100, "raman_active": false, "kinetic_energy": "Bi 57%, I 43%", "motion": "stretches Bi–I"}, {"frequency_cm-1": 67, "symmetry": "Bg", "relative_intensity": null, "raman_active": true, "kinetic_energy": "Bi 55%, I 45%", "motion": "stretches Bi–I"}, {"frequency_cm-1": 93, "symmetry": "Bg", "relative_intensity": null, "raman_active": true, "kinetic_energy": "I 99%", "motion": "stretches Bi–I"}, {"frequency_cm-1": 94, "symmetry": "Au (∥ b)", "relative_intensity": 2, "raman_active": false, "kinetic_energy": "I 100%", "motion": "stretches Bi–I"}, {"frequency_cm-1": 106, "symmetry": "Bu (⊥ b)", "relative_intensity": 1, "raman_active": false, "kinetic_energy": "I 89%", "motion": "stretches Bi–I"}, {"frequency_cm-1": 109, "symmetry": "Ag", "relative_intensity": null, "raman_active": true, "kinetic_energy": "I 98%", "motion": "stretches Bi–I"}, {"frequency_cm-1": 113, "symmetry": "Bu (⊥ b)", "relative_intensity": 0, "raman_active": false, "kinetic_energy": "Bi 89%", "motion": "stretches Bi–Bi"}, {"frequency_cm-1": 113, "symmetry": "Ag", "relative_intensity": null, "raman_active": true, "kinetic_energy": "Bi 75%, I 25%", "motion": "stretches Bi–Bi and Bi–I"}, {"frequency_cm-1": 114, "symmetry": "Bg", "relative_intensity": null, "raman_active": true, "kinetic_energy": "Bi 100%", "motion": "stretches Bi–Bi"}, {"frequency_cm-1": 125, "symmetry": "Bu (⊥ b)", "relative_intensity": 26, "raman_active": false, "kinetic_energy": "Bi 56%, I 44%", "motion": "stretches Bi–I"}, {"frequency_cm-1": 131, "symmetry": "Ag", "relative_intensity": null, "raman_active": true, "kinetic_energy": "Bi 74%, I 26%", "motion": "stretches Bi–I"}, {"frequency_cm-1": 132, "symmetry": "Ag", "relative_intensity": null, "raman_active": true, "kinetic_energy": "Bi 99%", "motion": "stretches Bi–Bi"}]}, "structure": {"cell": {"a": 14.805, "b": 4.363, "c": 10.571, "beta": 108.4}, "sites": [["Bi", "4i", 0.1772, 0, 0.4898], ["Bi", "4i", 0.2065, 0, 0.7896], ["I", "4i", 0.1354, 0, 0.1192], ["I", "4i", 0.4511, 0, 0.2739]], "relaxed_in": "r²SCAN+rVV10", "starting_structure": "a measured one from the Crystallography Open Database"}, "ground_state": {"method": "r²SCAN+rVV10", "program": "dft", "energy_above_hull_meV_per_atom": 12, "magnetic_order": "none"}, "notes_on_the_results": {"notes": ["The Born charges, as means over directions and each element's atoms, are 1.81 for Bi and −1.81 for I. A line's dipole needn't follow from the mean Born charges, since their principal values run from 0.41 to 5.57 for Bi and from −3.12 to −0.40 for I.", "Spin–orbit coupling closes the gap in r²SCAN+rVV10, so these values, which leave it out, may be far off."]}, "run_times": {"this_property": ["r²SCAN+rVV10 finite-difference Γ-point phonons with their ground state (8 atoms, 80 k-points): 55 s on 16 vCPUs (AMD EPYC).", "r²SCAN DFPT permittivity and Born charges with their ground state (8 atoms, 80 k-points, 360-point k-mesh for the density and further k-points of its own for the field's response): 89 s on 16 vCPUs (AMD EPYC).", "Together these used 38 vCPU-minutes."]}}